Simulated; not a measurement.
{"formula": "Sc4InSiN2", "space_group": "P-6m2", "property": "electric field gradients and quadrupole couplings", "method": {"name": "r²SCAN", "program": "dft", "known_error": "In our tests on 74 crystals, 83 quadrupole couplings of various elements lay typically 10% from the measured ones, and within 25% four times in five, though small ones can be far off."}, "notes": ["The gradients are for atoms at rest. Vzz is the tensor's principal value of largest size. A coupling is the size of eQVzz/h, for the isotope's tabulated quadrupole moment Q (Stone, IAEA, INDC(NDS)-0833, 2021). A site's number counts its element's sites in the structure's order.", "Spin–orbit coupling is left out, which can move the gradients at and beside In. In our tests it moved some heavy elements' by next to nothing, and Bi's in Bi₂Se₃ by over half."], "caution": "Some of these results are doubtful; see the notes after them.", "values": {"sites": {"Sc1": {"Vzz_1e21_V_per_m2": -0.06, "asymmetry": 0.0, "isotope": "45Sc", "quadrupole_coupling_size_MHz": 0.302, "highest_NQR_line_MHz": 0.065}, "Sc2": {"Vzz_1e21_V_per_m2": 1.22, "asymmetry": 0.0, "isotope": "45Sc", "quadrupole_coupling_size_MHz": 6.49, "highest_NQR_line_MHz": 1.39}, "In": {"Vzz_1e21_V_per_m2": -28.3, "asymmetry": 0.0, "Vzz_axis": "along c", "isotope": "115In", "quadrupole_coupling_size_MHz": 529, "highest_NQR_line_MHz": 88.1}, "Si": {"Vzz_1e21_V_per_m2": -9.3, "asymmetry": 0.0}, "N": {"Vzz_1e21_V_per_m2": 0.27, "asymmetry": 0.0, "isotope": "14N", "quadrupole_coupling_size_MHz": 0.134, "highest_NQR_line_MHz": 0.101}}}, "structure": {"cell": {"a": 3.242, "c": 14.124}, "sites": [["Sc", "2g", 0, 0, 0.3502], ["Sc", "2h", "1/3", "2/3", 0.1782], ["In", "1a", 0, 0, 0], ["Si", "1d", "1/3", "2/3", 0.5], ["N", "2i", "2/3", "1/3", 0.262]], "relaxed_in": "r²SCAN", "starting_structure": "a calculated one from the Open Quantum Materials Database"}, "ground_state": {"method": "r²SCAN", "program": "dft", "energy_above_hull_meV_per_atom": 108, "magnetic_order": "none"}, "notes_on_the_results": {"notes": ["By Löwdin's projections, In's p orbital along the axis of Vzz holds 1.16 electrons, and the two across it 0.64 each on average. These counts move charge from anions to cations, so they compare only between sites with like neighbours, and to about 0.03 electron. In our tests such counts followed large changes of a gradient, but not always those of about 10%.", "At Sc1, Sc2, Si and N, a coarser mesh of k-points may change the gradient by up to a quarter, or by 0.04 × 10²¹ V/m² where it is small."]}, "run_times": {"this_property": ["r²SCAN single point with electric field gradients (8 atoms, 3,750 k-points): 15 s on 16 vCPUs (AMD EPYC).", "r²SCAN single point with electric field gradients (8 atoms, 2,000 k-points): 21 s on 4 vCPUs (AMD EPYC).", "r²SCAN single point (8 atoms, 900 k-points): 31 s on 4 vCPUs (Intel Xeon).", "Together these used 7.5 vCPU-minutes."]}}